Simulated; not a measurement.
{"formula": "FeS2", "space_group": "Pnnm", "property": "elastic stiffness", "method": {"name": "r²SCAN, from the stresses under strains of about 1% with the atoms relaxed, at 0 K", "program": "dft", "known_error": "In our tests of r²SCAN on semiconductors and insulators without moments, the bulk modulus was typically 6% from the measured one (167 crystals), and the shear modulus 4%, mostly too high (57)."}, "notes": ["The constants are the independent ones, in Voigt's notation, with x along a and y in the plane of a and b.", "The first three moduli are a polycrystal's, as Hill's means of Reuss's and Voigt's bounds, and they give the sound speeds and the Debye temperature. The hydrostatic bulk modulus is a single crystal's, in the limit of zero pressure. The minimum conductivity is Cahill's estimate of what vibrations alone would carry in the same solid fully disordered, at high temperature, and isn't the crystal's.", "An elastically stable crystal can still have unstable vibrations.", "The remaining notes are on the crystal's structure and ground state.", "The gap in r²SCAN is typically 20 to 30% too narrow, by our tests."], "structure": {"cell": {"a": 4.431, "b": 5.4, "c": 3.379}, "sites": [["Fe", "2a", 0, 0, 0], ["S", "4g", 0.201, 0.3778, 0]], "relaxed_in": "r²SCAN", "starting_structure": "a measured one from the Crystallography Open Database"}, "values": {"bulk_modulus_GPa": 155, "shear_modulus_GPa": 136, "young_modulus_GPa": 316, "poisson_ratio": 0.16, "elastically_stable": true, "elastic_constants_GPa": {"C11": 321, "C12": 33.6, "C13": 102, "C22": 416, "C23": 38.4, "C33": 313, "C44": 106, "C55": 151, "C66": 147}, "density_g_per_cm3": 4.93, "hydrostatic_bulk_modulus_GPa": 155, "bulk_modulus_bounds_GPa": [155, 155], "shear_modulus_bounds_GPa": [133, 139], "universal_anisotropy_index": 0.23, "bulk_over_shear_modulus": 1.14, "young_moduli_along_x_y_z_GPa": [287, 409, 279], "linear_compressibilities_along_x_y_z_per_TPa": [2.19, 2.02, 2.23], "longitudinal_sound_speed_km_per_s": 8.27, "transverse_sound_speed_km_per_s": 5.26, "mean_sound_speed_km_per_s": 5.78, "debye_temperature_K": 723, "minimum_lattice_thermal_conductivity_W_per_m_K": 1.8}, "measured": ["The measured bulk modulus is 146.5 GPa (quoted by Gudelli et al., arXiv:1311.1572, 2013).", "Crystals usually soften as they warm, so a modulus that is measured at room temperature tends to lie below the true one at 0 K.", "Measured on FeS2 (pyrite, Pa-3): Debye temperature 615 K (from elastic constants, S2 counted as one unit).", "Measured on FeS2 (pyrite, Pa-3): Debye temperature 645 K (calorimetric).", "Measured on FeS2 (phase not stated): Debye temperature 630 K (calorimetric, Debye fit near T = 0.3 theta).", "Measured on FeS2 (pyrite, Pa-3): Poisson's ratio 0.137.", "Measured on FeS2 (Pa-3): Poisson's ratio 0.16 (295 K, Voigt-Reuss-Hill average of measured elastic constants).", "Measured on FeS2 (pyrite, Pa-3): Young's modulus 299.9 GPa.", "Measured on FeS2 (pyrite, Pa-3): Young's modulus 286.8 GPa (298 K, average value).", "Measured: bulk modulus 146.5 GPa (marcasite, 298 K, DAC XRD compression).", "Measured: bulk modulus 146.5 GPa (powder, high-pressure X-ray diffraction).", "Measured: density 4.887 g/cm³ (marcasite, specific gravity).", "Measured: density 4.89 g/cm³ (marcasite, specific gravity).", "Measured: density 4.8 g/cm³ (marcasite).", "Measured on FeS2 (Pa-3): longitudinal speed of sound 7.865 km/s (295 K, Voigt-Reuss-Hill average of measured elastic constants).", "Measured on FeS2 (pyrite, Pa-3): longitudinal speed of sound 8 km/s (average velocity for the mineral).", "Measured on FeS2 (pyrite, Pa-3): longitudinal speed of sound 8.021 km/s.", "Measured on FeS2 (pyrite, Pa-3): shear modulus 132.5 GPa.", "Measured on FeS2 (pyrite, Pa-3): shear modulus 125.8 GPa (isotropic mean value for mineral).", "Measured on FeS2 (pyrite, Pa-3): transverse speed of sound 5.05 km/s.", "Measured on FeS2 (pyrite, Pa-3): transverse speed of sound 5.45 km/s."], "ground_state": {"method": "r²SCAN", "program": "dft", "energy_above_hull_meV_per_atom": 0, "magnetic_order": "none"}, "run_times": {"this_property": ["r²SCAN relaxation in a fixed cell for the elastic constants, 6 runs (6 atoms, 240 k-points): from 14 s to 32 s (both of those: 4 steps) on 4 vCPUs, summing to 2.5 min."]}}